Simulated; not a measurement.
{"fragment": "CH3CHC", "formula": "C3H4", "face": "Ir(211)", "about": "Part of a network of reactions for the thermal atomic layer deposition of Ir on itself. The slab was cut from the crystal at rev-vdW-DF2's lattice (a = 3.859 Å), and is 8.5 Å thick, with its lowest 50% of atoms held. It has (111) terraces three atoms wide, between (100) steps. In rev-vdW-DF2's tests of this slab with Cl, CO and an adatom, a finer k-mesh than the energies' moved an energy of adsorption by up to 0.008 eV (0.4%), a wider cell (where the site was the same) by 0.009 eV (0.5%), and more held layers by 0.02 eV (1.2%), where the percentages are of those energies' mean size.", "method": "Plane-wave PAW DFT. rev-vdW-DF2 made the structures and vibrations, from starts that learned potentials proposed, and r²SCAN+rVV10, optB88-vdW and RPBE are single points on those structures. optB88-vdW is close kin to rev-vdW-DF2, so their agreement shows little, and RPBE has no dispersion, so it binds large fragments too weakly. A star marks what is adsorbed. Each fragment is alone in its cell on a clean face, where a film that grows is crowded and rough. Energies are electronic, with no zero-point energy unless they say so. The slab is Ir72, with its lowest 36 atoms held, in a cell of 1.09 nm² by 25 Å, with a dipole correction. Its k-mesh is 2×2 shifted for structures and 3×3 shifted for energies, which are extrapolated from a Gaussian smearing of 0.2 eV. Each energy had a search for lower electronic states. rev-vdW-DF2's also tested for a magnet, and the other methods have spin only where it found one. Free molecules and solids were relaxed in rev-vdW-DF2 too, in cells and meshes of their own, and each method has one cutoff for them and the slab. Atoms count as bonded within 1.22 times the sum of their covalent radii plus 0.1 Å, and hollows of different stacking aren't told apart. Wavenumbers are with the slab held still, so by the reduced mass the stretch of a bond to one of its atoms is too low, by up to about half where that atom is much the lighter.", "search": "The learned potential PET-MAD relaxed 112 starts, which were made by docking it at random sites. It then tried 64 changes to the lowest. Another learned potential relaxed 144 more starts. DFT relaxed 5 of the proposed structures.", "known_errors": ["Against 9 binding energies of H, O and small molecules on Ru, Rh and Ir, derived from measurements, the mean absolute error was 0.33 eV (29% of the mean size) in rev-vdW-DF2, 0.49 (43%) in r²SCAN+rVV10, 0.33 (29%) in optB88-vdW and 0.29 (25%) in RPBE. In rev-vdW-DF2, all of them were too strong. RPBE's error is mostly that of NH₃ and two alkanes, which it binds too weakly or not at all. In rev-vdW-DF2, 7 differences between them of over 0.2 eV (0.61 on average) were 25% off, and 100% had the right sign. So rev-vdW-DF2 missed our pass mark (0.2 eV and 25%, with differences under 50% off and 85% right in sign). Trends between faces are barely tested. No measured case had a halogen, a precursor or a large ligand, or was on Mo or a compound.", "A random 75 early fragments were searched again, about three times as hard and from another seed. In rev-vdW-DF2 that found a state over 0.1 eV lower (3% of a mean formation energy) in 6 of them, by at most 0.8 eV. The larger ones among them had had about 50 to 65 starts on PET-MAD, where later ones have 112."], "formation_energy_eV": {"reaction": "3 CH4(g) → CH3CHC* + 4 H2(g)", "rev-vdW-DF2": 1.75, "r²SCAN+rVV10": 1.89, "optB88-vdW": 1.81, "RPBE": 2.7, "range": "0.95 eV, 47% of their mean size (0.14 eV without RPBE)", "signs": "agree"}, "in_rev-vdW-DF2": {"bonded": "C to 3 Ir; C to 1 Ir", "bonds_to_the_slab_Å": {"C1–Ir(s)": [1.99, 2.03, 2.07], "C2–Ir(s)": [2.25]}, "own_bonds_Å": {"C1–C2": 1.42, "C2–H3": 1.1, "C2–C4": 1.5, "C4–H5": 1.1, "C4–H6": 1.1, "C4–H7": 1.1}, "bader_charge_e": -0.31, "bader_charges_e": {"C1": -0.41, "C2": -0.06, "H3": 0.06, "C4": 0.04, "H5": 0.02, "H6": 0.02, "H7": 0.02}, "work_function_eV": {"clean": 5.53, "with_it": 5.05}, "d_band_centre_of_the_bonded_atoms_when_clean_eV": -2.03, "largest_move_of_a_slab_atom_Å": 0.13, "wavenumbers_cm-1": "95 128 198 283 301 376 498 596 808 908 1004 1048 1200 1341 1353 1413 1428 2917 2976 2993 3010", "poses_and_their_eV_above_it_on_the_structures_mesh": [["C to 3 Ir; C to 1 Ir", 0.0], ["C to 2 Ir; C to 1 Ir", 0.07], ["C to 2 Ir; C to 1 Ir", 0.1]], "structure_Å": "C1 0.00 0.00 1.01; C2 0.85 -0.39 2.07; H3 1.20 0.42 2.73; C4 0.84 -1.76 2.70; H5 0.16 -1.76 3.57; H6 1.84 -2.03 3.05; H7 0.49 -2.52 1.99; Ir(s) -0.72 -0.96 -0.64; Ir(s) -0.41 1.70 0.06; Ir(s) 1.84 -0.10 0.07"}, "run_times": ["a search for a fragment's poses with the learned potential PET-MAD (79 atoms): 1,007 s on 16 vCPUs (Intel Xeon).", "relaxations with a learned potential, and not DFT (79 atoms): 17 s on one shared H100.", "rev-vdW-DF2 relaxation of a slab, 6 runs (72 to 79 atoms): 37 to 365 s each on 16 vCPUs (AMD EPYC, Intel Xeon).", "rev-vdW-DF2 single point on a slab, with a search for lower electronic states, 3 runs (72 to 79 atoms): 23 to 416 s each on 16 vCPUs (AMD EPYC).", "r²SCAN+rVV10 single point on a slab, with a search for lower electronic states, 2 runs (72 to 79 atoms): 120 to 274 s each on 16 vCPUs (AMD EPYC, Intel Xeon).", "optB88-vdW single point on a slab, with a search for lower electronic states, 2 runs (72 to 79 atoms): 48 to 155 s each on 16 vCPUs (AMD EPYC, Intel Xeon).", "RPBE single point on a slab, with a search for lower electronic states, 2 runs (72 to 79 atoms): 37 to 38 s each on 16 vCPUs (AMD EPYC).", "rev-vdW-DF2 force constants of an adsorbate by finite differences in the DFT code, 2 runs (79 atoms): 323 to 611 s each on 16 vCPUs (AMD EPYC, Intel Xeon)."]}